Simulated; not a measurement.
{"formula": "SrCaFe(PO4)2", "space_group": "P-1", "property": "band gap and magnetic moments under pressure", "method": {"name": "r²SCAN+U (U = 2.5 eV on Fe), from cells of slightly less and more volume with the shape and atoms relaxed, at 0 K", "program": "dft", "known_error": "In our tests of r²SCAN on nine mostly stiff crystals without moments, the gap's dE/d ln V was on average 1.0 eV from the measured one and its dE/dP 7 meV per GPa, though a soft crystal's error per GPa can be many times that, and those tests say nothing of a magnet's slopes."}, "notes": ["The remaining notes are on the crystal's structure and ground state.", "In our tests on oxides, the gap in r²SCAN with a U missed measured ones by 0.5 eV on average, and was about as often too wide as too narrow.", "r²SCAN+U can choose the wrong magnetic order, or give one to a crystal that really has none."], "caution": "Some of these results are doubtful; see the notes after them.", "values": {"gap_slope_with_pressure_meV_per_GPa": -1.6, "gap_slope_with_log_volume_eV": 0.13, "least_direct_gap_slope_with_log_volume_eV": 0.13, "log_moment_slope_with_log_volume": 0.01, "hydrostatic_bulk_modulus_GPa": 80.4}, "structure": {"cell": {"a": 5.628, "b": 6.863, "c": 9.485, "alpha": 109.29, "beta": 101.3, "gamma": 98.47}, "sites": [["Sr", "2i", 0.2336, 0.1928, 0.438], ["Ca", "2i", 0.4858, 0.5826, 0.8378], ["Fe", "2i", 0.1296, 0.8405, 0.0582], ["P", "2i", 0.1164, 0.5843, 0.2813], ["P", "2i", 0.3398, 0.0362, 0.797], ["O", "2i", 0.079, 0.4166, 0.1155], ["O", "2i", 0.1104, 0.4573, 0.658], ["O", "2i", 0.128, 0.963, 0.865], ["O", "2i", 0.1589, 0.8035, 0.2702], ["O", "2i", 0.2384, 0.001, 0.628], ["O", "2i", 0.353, 0.5547, 0.3785], ["O", "2i", 0.4534, 0.0906, 0.1864], ["O", "2i", 0.4706, 0.271, 0.8999]], "relaxed_in": "r²SCAN+U (U = 2.5 eV on Fe)", "starting_structure": "a calculated one from the Materials Project"}, "ground_state": {"method": "r²SCAN+U", "program": "dft", "energy_above_hull_meV_per_atom": 15, "band_gap_eV": 3.31, "magnetic_order": "antiferromagnetic"}, "notes_on_the_results": {"notes": ["With 2% less and more volume (steps of 0.02 in ln V), and the shape and atoms relaxed, in the same magnetic order, the pressure changes by +1.67 and −1.54 GPa, which is a bulk modulus of 80.4 GPa. Each 1% of volume changes a by 0.43%, b by 0.31% and c by 0.37%, and the angles too.", "The r²SCAN+U gap changes by −4 meV when squeezed and by +1 meV when stretched, so dE/d ln V is 0.13 eV and dE/dP is −1.6 meV per GPa. The two sides differ, so that slope is rough.", "The gap stays direct, so the least direct gap has nearly the same slope.", "The integral of the spin density's size, which is 0.31 μB per atom, changes by −0.02% when squeezed and by +0.02% when stretched, so d ln m/d ln V is 0.01.", "A slope of under 1 eV in the volume is within the method's error, so even its sign is unsure.", "The remaining notes are on the crystal's structure and ground state.", "The lowest calculated mixture of competing phases rests on the fitted energy of Fe, with which that metal's compounds are usually off by 0.1 eV for each of its atoms, and seldom by over 0.3. Alloys and other metal-rich compounds of Fe are left out in r²SCAN+U, and one of them might lower the mixture."]}, "run_times": {"this_property": ["r²SCAN+U relaxation in a fixed cell, 9 runs (52 atoms, 64 k-points, spin-polarised): from 1.9 min (4 steps) to 3.5 min (6 steps) on 16 vCPUs (AMD EPYC), summing to 22 min.", "r²SCAN+U single point with band energies, 3 runs (52 atoms, 64 k-points, bands at 64 k-points, spin-polarised): 97 s to 2.4 min each on 16 vCPUs (AMD EPYC), summing to 6.1 min.", "Together these used 7.4 vCPU-hours."]}}